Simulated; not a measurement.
{"formula": "BaVSe2S", "space_group": "Amm2", "property": "lattice thermal conductivity", "of": {"temperature_K": 300}, "method": {"name": "harmonic phonons by finite displacements in r²SCAN", "program": "Our DFT code for the forces and phonopy 4.13 for the interpolation, with our own scripts for the force constants and sums", "known_error": "In our tests of r²SCAN, 11 of 136 crystals with a measured structure had an imaginary mode, and in 7 crystals whose lowest mode was at 20i to 73i cm⁻¹, VASP's lay within 9 cm⁻¹ of it."}, "notes": ["The electrons are smeared by 0.15 eV, which weakens any anomaly that comes from the Fermi surface.", "The k-points can move a metal's low modes far: in our tests a denser mesh raised one by half in one metal, and made a large imaginary one real in another.", "The spectrum is that of this magnetic state, and weak moments that the real metal lacks could hide an instability.", "The remaining notes are on the crystal's structure and ground state.", "Without a U, r²SCAN can turn an insulating sulfide or selenide with moments into a metal, as r²SCAN did GaV₄S₈ in our tests, though most such metals had no gap in HSE06 either.", "r²SCAN can give a metal moments that are too large, or that the real one lacks, and can choose the wrong order."], "caution": "Some of these results are doubtful; see the notes after them.", "structure": {"cell": {"a": 5.948, "b": 6.874, "c": 11.991}, "sites": [["Ba", "2a", 0, 0, 0], ["Ba", "2b", 0.5, 0, 0.3332], ["V", "4c", 0.2549, 0, 0.6618], ["Se", "2a", 0, 0, 0.4971], ["Se", "2b", 0.5, 0, 0.8396], ["Se", "4d", 0, 0.2478, 0.2485], ["S", "4e", 0.5, 0.2385, 0.5915]], "relaxed_in": "r²SCAN", "starting_structure": "a calculated one from the Alexandria database"}, "values": {"conductivity_W_per_m_K": null}, "ground_state": {"method": "r²SCAN", "program": "our DFT code", "energy_above_hull_meV_per_atom": 45, "magnetic_order": "ferromagnetic"}, "notes_on_the_results": {"notes": ["No conductivity was calculated, since the Boltzmann equation needs every phonon to be real.", "The imaginary modes weren't calculated again with more k-points, although too few can make one where the bands are steep.", "There are imaginary modes at 6 of the 6 wavevectors that were calculated. The lowest calculated mode is 272i cm⁻¹ at Γ. It has 54% of its kinetic energy on S, 23% on V and 22% on Se. S moves furthest. So in r²SCAN the crystal would distort at 0 K, but that functional can invent such a mode in a magnetic metal. In our test it gave a stable ferromagnet (hcp Co) a mode of about 250i cm⁻¹ in two codes, where PBEsol has a real one at 266 cm⁻¹. But 11% of the modes in its spectrum are imaginary, against 1% in that test."]}, "run_times": {"this_property": ["Our DFT code, r²SCAN single point, 83 runs (spin-polarised): from 32 s (10 atoms, 256 k-points) to 4.0 min (20 atoms, 128 k-points) on 16 vCPUs, summing to 3.3 h.", "phonopy, phonon spectrum and thermal properties from given force constants (10 atoms): 2 s on 4 vCPUs (AMD EPYC).", "phonopy, phonon density of states from given force constants (10 atoms): 1 s on 4 vCPUs (AMD EPYC).", "Together these used 53 vCPU-hours."]}}